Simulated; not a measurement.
{"formula": "CrFeCoSi", "space_group": "F-43m", "property": "plasma frequency and Fermi velocity", "method": {"name": "r²SCAN", "program": "The DFT code and BoltzTraP2 26.3.1", "known_error": "In our tests on 28 metals, its plasma frequencies missed the measured ones by 13% in the median and were mostly too high, most of all in the magnets Fe and FeSn, at 1.7 and 2.6 times the measured."}, "notes": ["BoltzTraP2 interpolated the bands from 969 irreducible k-points. The sums over the Fermi surface are at 300 K, without spin–orbit coupling. The plasma frequency is Drude's, unscreened. All electrons are taken to have one mean free path λ, which isn't calculated. Correlations that make electrons heavier are left out.", "These are the figures of the magnetic order that is given, and can change much with that order.", "The remaining notes are on the crystal's structure and ground state.", "r²SCAN puts the magnetic metals Cr, Fe and Co too low in energy beside many of their compounds, so one that has been made can seem unstable, most of all where that element is among its competing phases.", "r²SCAN can give a metal moments that are too large, or that the real one lacks, and can choose the wrong order."], "structure": {"cell": {"a": 5.568}, "sites": [["Cr", "4a", 0, 0, 0], ["Fe", "4c", 0.25, 0.25, 0.25], ["Co", "4d", 0.75, 0.75, 0.75], ["Si", "4b", 0.5, 0.5, 0.5]], "relaxed_in": "r²SCAN", "starting_structure": "a calculated one from the Open Quantum Materials Database"}, "values": {"plasma_frequency_eV": 2.34, "rms_fermi_velocity_1e5_m_per_s": 2.18, "resistivity_times_mean_free_path_1e-16_ohm_m2": 21.7, "spin_polarisation_of_current_percent": 100}, "ground_state": {"method": "r²SCAN", "program": "dft", "energy_above_hull_meV_per_atom": 138, "magnetic_order": "ferromagnetic"}, "notes_on_the_results": {"notes": ["The mean plasma frequency is 2.34 eV for the majority spin and 0.00 eV for the minority spin, which add in squares. In these sums the two spins have 0.47 and 0.00 states per eV and atom. With one relaxation time, the current's spin polarisation is 100%, in favour of the majority spin."]}, "run_times": {"this_property": ["r²SCAN single point with band energies, 6 runs (4 atoms, 5,488 k-points, spin-polarised): from 26 s (bands at 72 k-points) to 45 s (bands at 320 k-points) on 4 vCPUs (Intel Xeon), summing to 3.5 min.", "r²SCAN single point with band energies (4 atoms, 5,488 k-points, bands at 969 k-points, spin-polarised): 32 s on 16 vCPUs (Intel Xeon).", "BoltzTraP2, band interpolation and Boltzmann transport, 4 runs (4 atoms, 9 bands): from 5 s (72 irreducible k-points) to 19 s (969 irreducible k-points) on 4 vCPUs (AMD EPYC), summing to 36 s.", "Together these used 25 vCPU-minutes."]}}